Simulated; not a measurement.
{"formula": "K2OsO3", "space_group": "P6_3/m", "property": "band gap", "method": {"name": "HSE06, without phonons or spin–orbit coupling", "program": "dft", "known_error": "In our one test on a magnet of a 4d or 5d metal HSE06's gap was about 2 eV wider than the measured one, and in 44 magnetic insulators of 3d metals it missed by 0.7 eV on average."}, "notes": ["Excitations within a partly filled d shell can absorb light far below this gap.", "Spin–orbit coupling, which is left out, may change this gap.", "An atomic sphere holds only a third to three quarters of a 4d or 5d ion's spin.", "The remaining notes are on the crystal's structure and ground state.", "The magnetic orders were compared without spin–orbit coupling, which is strong on Os, and can change which is lowest.", "r²SCAN can choose the wrong magnetic order, or give one to a crystal that really has none."], "values": {"band_gap_eV": 3.22, "gap_type": "indirect, but nearly direct", "valence_top_at": "H", "conduction_bottom_at": "A", "least_direct_gap_eV": 3.24, "least_direct_gap_at": "L", "band_gap_with_spin_orbit_eV": null, "sizes_of_the_largest_moments_within_atomic_spheres_μB": {"Os": 0.73, "O": 0.18}}, "structure": {"cell": {"a": 6.404, "c": 7.224}, "sites": [["K", "2b", 0, 0, 0], ["K", "2c", "1/3", "2/3", 0.25], ["Os", "2d", "2/3", "1/3", 0.25], ["O", "6h", 0.3585, 0.101, 0.25]], "relaxed_in": "r²SCAN", "starting_structure": "a calculated one from the Open Quantum Materials Database"}, "ground_state": {"method": "r²SCAN", "program": "dft", "energy_above_hull_meV_per_atom": 43, "band_gap_eV": 1.91, "band_gap_with_spin_orbit_eV": 1.61, "magnetic_order": "antiferromagnetic"}, "notes_on_the_results": {"notes": ["HSE06 with spin–orbit coupling isn't set up here for magnets. The change that the coupling makes in r²SCAN would leave a gap of 2.92 eV, but what it does to this partly filled shell there needn't hold in HSE06."]}, "run_times": {"this_property": ["HSE06 single point with band energies (12 atoms, 48 k-points, bands at 4 k-points, spin-polarised): 63 s on 16 vCPUs (Intel Xeon)."]}}